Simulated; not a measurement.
{"formula": "Ca4O(PO4)2", "space_group": "P2_1", "property": "surface energy and band edges", "of": {"face": "(0 0 1)", "termination": "half a plane of Ca2O6, with O at 0.61 Å beneath it as cut"}, "method": {"name": "r²SCAN on a slab, with HSE06 for the band edges that are marked so", "program": "dft", "known_error": "In our tests on ten faces, ionisation energies were on average 0.4 eV off in HSE06 and 0.8 in r²SCAN, and up to 1.1 and 1.7 too low (MgO), and seven faces' affinities 0.3 and 0.4 eV off on average, and up to 0.9 and 1.2; the surface energy is untested."}, "notes": ["The band edges are the crystal's own, and leave out the face's states in the gap.", "The cut leaves half of one plane on each side, and a face that ends in a whole plane can have very different values.", "The cut breaks 19.1 Ca–O (2.28 to 2.84 Å) bonds per nm², for the two new faces together.", "The slab is bare and stoichiometric. A learned potential (PET-OMat) chose its cut and starting positions, from which r²SCAN relaxed it, with its middle held. A reconstruction may have been missed.", "The remaining notes are on the crystal's structure and ground state.", "The gap in r²SCAN is typically 20 to 30% too narrow, by our tests."], "caution": "Some of these results are doubtful; see the notes after them.", "structure": {"cell": {"a": 6.999, "b": 11.944, "c": 9.432, "beta": 90.85}, "sites": [["Ca", "2a", 0.0133, 0, 0.3628], ["Ca", "2a", 0.0324, 0.7748, 0.8935], ["Ca", "2a", 0.2301, 0.2348, 0.4683], ["Ca", "2a", 0.248, 0.5098, 0.0127], ["Ca", "2a", 0.2583, 0.0395, 0.7436], ["Ca", "2a", 0.2708, 0.7312, 0.2526], ["Ca", "2a", 0.4675, 0.2297, 0.1027], ["Ca", "2a", 0.4867, 0.9848, 0.4127], ["P", "2a", 0.2319, 0.3229, 0.7852], ["P", "2a", 0.239, 0.008, 0.0895], ["P", "2a", 0.2368, 0.4726, 0.3198], ["P", "2a", 0.2904, 0.7571, 0.6248], ["O", "2a", 0.0425, 0.2985, 0.7064], ["O", "2a", 0.0797, 0.5491, 0.2612], ["O", "2a", 0.0825, 0.958, 0.9929], ["O", "2a", 0.096, 0.6955, 0.6263], ["O", "2a", 0.1653, 0.1172, 0.1596], ["O", "2a", 0.2089, 0.4347, 0.4745], ["O", "2a", 0.2288, 0.2952, 0.9446], ["O", "2a", 0.2309, 0.0592, 0.5099], ["O", "2a", 0.2476, 0.3655, 0.227], ["O", "2a", 0.2645, 0.6932, 0.0156], ["O", "2a", 0.2705, 0.4509, 0.774], ["O", "2a", 0.2901, 0.9293, 0.2137], ["O", "2a", 0.2891, 0.8419, 0.75], ["O", "2a", 0.3276, 0.8143, 0.4835], ["O", "2a", 0.3851, 0.2528, 0.7113], ["O", "2a", 0.4137, 0.0373, -0.0014], ["O", "2a", 0.4218, 0.5406, 0.314], ["O", "2a", 0.4585, 0.6748, 0.6578]], "relaxed_in": "r²SCAN", "starting_structure": "a measured one from the Crystallography Open Database", "slab": {"atoms": 180, "thickness_A": 28.3, "surface_cell": {"a": 7.0, "b": 11.94, "gamma": 90.0}}}, "values": {"surface_energy_J_per_m2": 0.74, "ionisation_energy_eV": 5.75, "electron_affinity_eV": 0.62, "ionisation_energy_hse06_eV": 6.51, "electron_affinity_hse06_eV": 0.33, "gap_at_face_eV": 4.5, "filled_surface_states_above_valence_top_eV": 0.18, "empty_surface_states_below_conduction_bottom_eV": 0.46, "tensile_surface_stress_averaged_over_directions_N_per_m": 0.7, "outer_atoms_move_out_from_slab_middle_A": {"O": {"least": -0.3, "greatest": 0.15}, "Ca": 0.04}}, "ground_state": {"method": "r²SCAN", "program": "dft", "energy_above_hull_meV_per_atom": 0, "magnetic_order": "none"}, "notes_on_the_results": {"notes": ["The lowest of the face's empty states lies only 1.08 eV under the vacuum level, and so may reach well outside the face."]}, "run_times": {"this_property": ["The learned potential PET-OMat, first guess at the structure, which DFT may not use (60 atoms): 19 s on 4 vCPUs (AMD EPYC).", "The learned potential PET-OMat, screening and relaxations of candidate slabs, 7 runs: from 8 s (at most 128 atoms) to 19 min (at most 200 atoms, 5 faces) on 16 vCPUs, summing to 66 min.", "r²SCAN relaxation in a fixed cell, 6 runs (cell with vacuum): from 72 s (120 atoms, 4 k-points, 6 steps) to 4.6 min (180 atoms, 6 k-points, 7 steps) on 16 vCPUs (AMD EPYC), summing to 15 min.", "r²SCAN single point, 24 runs: from 21 s (60 atoms, 3×3×3 k-mesh) to 13 min (180 atoms, 32 k-points, cell with vacuum) on 16 vCPUs (AMD EPYC), summing to 77 min.", "r²SCAN single point (300 atoms, 24 k-points, cell with vacuum): 28 min on 32 vCPUs (Intel Xeon).", "r²SCAN single point with band energies, 5 runs: from 13 s (60 atoms, 8 k-points, bands at 1 k-point) to 5.6 min (180 atoms, 6 k-points, bands at 12 k-points, cell with vacuum) on 16 vCPUs (AMD EPYC), summing to 17 min.", "HSE06 single point (60 atoms, 8 k-points): 37 s on 32 vCPUs (AMD EPYC).", "HSE06 single point, 3 runs (120 atoms, 4 k-points, cell with vacuum): 3.5 to 4.7 min each on 16 vCPUs (AMD EPYC), summing to 13 min.", "Together these used 65 vCPU-hours.", "These runs were for 7 cuts of its faces together."]}}